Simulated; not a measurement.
{"formula": "YPd8Au2", "space_group": "C2/m", "property": "plasma frequency and Fermi velocity", "method": {"name": "r²SCAN", "program": "The DFT code and BoltzTraP2 26.3.1", "known_error": "In our tests on 28 metals, its plasma frequencies missed the measured ones by 13% in the median and were mostly too high, most of all in the magnets Fe and FeSn, at 1.7 and 2.6 times the measured."}, "notes": ["BoltzTraP2 interpolated the bands from 7352 irreducible k-points. The sums over the Fermi surface are at 300 K, without spin–orbit coupling. The plasma frequency is Drude's, unscreened. All electrons are taken to have one mean free path λ, which isn't calculated. Correlations that make electrons heavier are left out."], "structure": {"cell": {"a": 14.381, "b": 4.056, "c": 6.349, "beta": 105.64}, "sites": [["Y", "2a", 0, 0, 0], ["Pd", "4i", 0.0907, 0, 0.4603], ["Pd", "4i", 0.1831, 0, 0.9102], ["Pd", "4i", 0.3626, 0, 0.8139], ["Pd", "4i", 0.4536, 0, 0.2767], ["Au", "4i", 0.2729, 0, 0.3597]], "relaxed_in": "r²SCAN", "starting_structure": "a calculated one from the Alexandria database"}, "values": {"plasma_frequency_eV": 3.8, "rms_fermi_velocity_1e5_m_per_s": 3.77, "resistivity_times_mean_free_path_1e-16_ohm_m2": 15.9, "lowest_plasma_frequency_eV": 3.38, "highest_plasma_frequency_eV": 4.18, "resistivity_times_mean_free_path_along_best_axis_1e-16_ohm_m2": 14.4, "resistivity_times_mean_free_path_along_worst_axis_1e-16_ohm_m2": 19.9}, "ground_state": {"method": "r²SCAN", "program": "dft", "energy_above_hull_meV_per_atom": 12, "magnetic_order": "none"}, "notes_on_the_results": {"notes": ["The plasma frequency is 4.18 eV at 23° from [101], 3.79 along b and 3.38 at 20° from [10−1], with a root mean square of 3.80. On their own k-mesh, these sums have 0.63 states per eV and atom at the Fermi level.", "The resistivity times λ is 19.9 × 10⁻¹⁶ Ω m² at 20° from [10−1] and 14.4 across that direction, with a harmonic mean of 15.9."]}, "run_times": {"this_property": ["r²SCAN single point with band energies, 21 runs (11 atoms, 240 k-points): from 13 s (bands at 121 k-points) to 33 s (bands at 817 k-points) on 16 vCPUs (AMD EPYC), summing to 8.9 min.", "BoltzTraP2, band interpolation and Boltzmann transport, 4 runs (11 atoms, 8 bands): from 8 s (121 irreducible k-points) to 54 s (2,646 irreducible k-points) on 4 vCPUs (AMD EPYC), summing to 86 s.", "BoltzTraP2, band interpolation and Boltzmann transport (11 atoms, 8 bands, 7,352 irreducible k-points): 2.3 min on 32 vCPUs (AMD EPYC).", "Together these used 3.7 vCPU-hours."]}}